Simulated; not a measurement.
{"formula": "ZrPTe", "space_group": "Immm", "property": "orbital make-up of the electronic states", "method": {"name": "r²SCAN, with Löwdin's projections of the states", "program": "our DFT code", "known_error": "In our tests on 61 crystals, our DFT code and VASP agreed within 0.05 eV on a centre and 1 point on a share nine times in ten, but another choice of orbitals often changes a share by 10 to 60% of itself, and typically moves a centre by 0.1 eV, or by 0.3 for an early metal's d and 0.7 for a metal's p."}, "notes": ["Our DFT code projects the states on free atoms' orbitals, made orthogonal by Löwdin's method, and our own script averages over energy, so counts and shares are approximate.", "A shell's centre is the mean energy of the middle 80% of its filled states, over all its element's atoms, and its marks are the means around their 10% and 90% points. Its count includes its share of the bonds, so a formally empty shell has one too.", "Energies are from the Fermi level, and states are counted down to −17 eV. A shell may have gaps between its marks, so its centre is a mean and needn't be a level. Weight in a distant band can pull a mark far out, and the centre too.", "Densities of states are of both spins, and are converged to about 5%, except beside narrow peaks and in dips. Those at the Fermi level are averaged over about 0.1 eV, so beside a steep edge they take in its tail.", "The rest of the states lies in shells that aren't named, such as most elements' outer s, or in no orbital, as between the atoms. Most metals' empty p shells aren't projected on, so their neighbours' counts and shares take in part of that weight.", "These states are calculated without spin–orbit coupling, which would split Te 5p."], "caution": "The crystal's structure or ground state is in some doubt; see the notes after the results.", "values": {"filled_shells": {"Zr 4d": {"electrons_per_atom": 3.0, "centre_eV": -2.68, "lower_mark_eV": null, "upper_mark_eV": -0.8}, "P 3p": {"electrons_per_atom": 3.5, "centre_eV": -3.2, "lower_mark_eV": -6.5, "upper_mark_eV": -1.1}, "Te 5s": {"electrons_per_atom": 1.8, "centre_eV": -11.1, "lower_mark_eV": -11.9, "upper_mark_eV": -9.0}, "Te 5p": {"electrons_per_atom": 4.3, "centre_eV": -2.66, "lower_mark_eV": -4.8, "upper_mark_eV": -1.1}}, "states_at_the_fermi_level_per_eV_per_atom": 0.076, "mean_states_per_eV_per_atom_in_ranges_from_the_fermi_level": {"−1.5 to 0 eV": 0.57, "−0.3 to 0 eV": 0.16, "0 to 0.3 eV": 0.083, "0 to 1.5 eV": 0.23}, "shares_at_the_fermi_level_percent": {"Te 5p": 38, "Zr 4d": 38, "P 3p": 22, "the rest": 2}, "states_at_the_fermi_level_per_eV_per_atom_of_its_element": {"Zr 4d": 0.085, "P 3p": 0.049, "Te 5s": 0.001, "Te 5p": 0.087}}, "structure": {"cell": {"a": 3.687, "b": 5.722, "c": 13.287}, "sites": [["Zr", "4i", 0, 0, 0.3772], ["P", "4g", 0, 0.3063, 0], ["Te", "4j", 0.5, 0, 0.2013]], "relaxed_in": "r²SCAN", "starting_structure": "a calculated one from the Alexandria database"}, "ground_state": {"method": "r²SCAN", "program": "our DFT code", "energy_above_hull_meV_per_atom": 19, "magnetic_order": "none"}, "notes_on_the_results": {"notes": ["Part of Zr 4d lies far down, among the s bands, which pull its lower mark down to −8.1 eV, so that isn't given as a value.", "Within 1.5 eV of the Fermi level the density of states, per eV and atom and averaged over about 0.1 eV, is highest (1.21) at the lower end of that range. Within 1.5 eV of the Fermi level it is lowest (0.058) at +0.05 eV.", "The remaining notes are on the crystal's structure and ground state.", "The ground state's bands, in r²SCAN, touch or overlap only slightly, and that functional can close a real gap."]}, "run_times": {"this_property": ["Our DFT code, r²SCAN single point with density of states (6 atoms, 10×10×10 k-mesh, 19×19×19 k-mesh for the density of states): 32 s on 16 vCPUs (AMD EPYC)."]}}